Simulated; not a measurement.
{"guest": "Zr", "face": "Ru(10-15)", "about": "Zr in place of Ru, from the face inwards. That bears on whether it gathers at the face of a growing film of Ru, or is buried in it. The face was cut from the crystal with a = 2.71, c = 4.28 Å. It has narrow (0001) terraces, between steps of both close-packed sorts.", "method": "Plane-wave PAW DFT in VASP 6.6.1, with its usual datasets at 450 eV. rev-vdW-DF2 made the structures, from the proposals of the learned potential PET-MAD. RPBE, BEEF-vdW and r²SCAN+rVV10 are single points on those, with all lengths scaled to each one's own lattice. The face is an ideal one, in a small cell with no other defect, and energies are electronic unless they say otherwise. The slab is Ru78, 9.6 Å thick with its lowest 21 atoms held, in a cell of 1.01 nm² by 23.3 Å. Its k-mesh is 2×3 shifted for structures and 3×4 shifted for energies, which are extrapolated from a Gaussian smearing of 0.2 eV, and have a dipole correction. The slab's runs have no spin, and each state was tested for a magnet from one start in rev-vdW-DF2. Against rev-vdW-DF2's, lengths are +0.9% in RPBE, +0.8% in BEEF-vdW, -0.3% in r²SCAN+rVV10. The guest is counted from solid Zr, and the atom that it replaces from solid Ru.", "search": "One Ru atom was replaced in each of 4 of its planes. At each site, PET-MAD relaxed 32 starts up to 1.5 Å off the site, and DFT the lowest one or two that stayed within 2.4 Å of it and left the other atoms on theirs. Any structure in which whole planes of the film had slid was set aside, even if lower, since these values are for the unfaulted film. The guest may be lower between the atoms, on top of the face, or where a neighbour has filled the site, none of which is sought here, and nor is any barrier.", "known_errors": ["Our check against measurements, mostly quoted ones, had only lone atoms in pure metals, with no halogen and only two on a lattice site. It added the interstitials' zero-point energies. For the deepest H's energy against the enthalpy of solution in the bulk, in 14 cases (H), rev-vdW-DF2 was off by a mean 0.11 eV (24% of their mean size), and by 21% in the changes between them, which met our mark. The first figure is 42% in RPBE, 52% in BEEF-vdW and 23% in r²SCAN+rVV10. For the face's state against the deepest, beside the enthalpy of segregation, in 15 cases (C, S, Si and H), rev-vdW-DF2 was off by a mean 0.29 eV (23% of their mean size), and by 56% in the changes between them, which missed our mark. The first figure is 25% in RPBE, 25% in BEEF-vdW and 30% in r²SCAN+rVV10. Those on a lattice site were off by 0.70 eV (50%) and 0.75 eV (79%), against measurements that we had marked beforehand as weak.", "In random samples, the differences between a case's states and tops moved by a mean 0.01 eV (1% of their mean size) and at most 0.10 eV, in 174 cases, with two more k-points each way in rev-vdW-DF2. Lone atoms' formation energies then moved by a mean 0.01 eV (1% of their mean size) and at most 0.14 eV, in 171 cases. The Bader charges' grid wasn't tested.", "Our DFT code, a second code with its own datasets, differed on the energies between states and tops by a mean 0.02 eV (1% of their mean size) and at most 0.14 eV, in 122 cases, and in r²SCAN+rVV10 by a mean 0.02 eV (1% of their mean size) and at most 0.15 eV, in 122 cases. It didn't repeat the formation energies.", "On lattice sites, a larger slab moved those differences in rev-vdW-DF2 by a mean 0.11 eV (13% of their mean size) and at most 0.53 eV, in 18 cases, and the formation energies by a mean 0.09 eV (5% of their mean size) and at most 0.59 eV, in 20 cases.", "Between the atoms, a larger slab moved those differences in rev-vdW-DF2 by a mean 0.08 eV (4% of their mean size) and at most 0.37 eV, in 9 cases, and the formation energies by a mean 0.05 eV (4% of their mean size) and at most 0.20 eV, in 9 cases.", "With three times the starts, on the same potential, 1 of 119 states and 1 of 15 tops were new or over 0.05 eV lower."], "sites": [{"site_under_the_outermost_atoms_Å": 0.0, "the_guest_lies": "in the site", "formation_energy_eV": {"rev-vdW-DF2": -1.93, "RPBE": -1.7, "BEEF-vdW": -1.73, "r²SCAN+rVV10": -2.03, "range": "0.33 eV, 18% of their mean size", "signs": "agree"}, "energy_over_that_at_3.9_Å_eV": {"rev-vdW-DF2": -1.31, "RPBE": -1.1, "BEEF-vdW": -1.06, "r²SCAN+rVV10": -1.38, "range": "0.32 eV, 26% of their mean size", "signs": "agree"}, "in_rev-vdW-DF2": {"move_off_the_site_Å": 0.3, "height_over_the_clean_face's_outermost_atoms_Å": 0.25, "nearest_neighbours_Å": {"Ru": [2.69, 2.7, 2.77, 2.78, 2.78, 2.89, 2.89]}, "bader_charge_e": 1.27, "largest_move_of_a_film_atom_Å": 0.07, "it_and_its_neighbours_Å": "Zr 0.00 0.00 0.25; Ru -1.53 1.21 -1.61; Ru -1.24 -1.52 -1.61; Ru 0.85 0.09 -2.39; Ru 0.49 -2.73 0.02; Ru -0.11 2.77 0.01; Ru 2.48 -1.11 -0.75; Ru 2.18 1.62 -0.75"}}, {"site_under_the_outermost_atoms_Å": 0.8, "the_guest_lies": "in the site", "formation_energy_eV": {"rev-vdW-DF2": -1.79, "RPBE": -1.62, "BEEF-vdW": -1.66, "r²SCAN+rVV10": -1.9, "range": "0.28 eV, 16% of their mean size", "signs": "agree"}, "energy_over_that_at_3.9_Å_eV": {"rev-vdW-DF2": -1.18, "RPBE": -1.03, "BEEF-vdW": -0.98, "r²SCAN+rVV10": -1.25, "range": "0.27 eV, 24% of their mean size", "signs": "agree"}, "in_rev-vdW-DF2": {"move_off_the_site_Å": 0.44, "height_over_the_clean_face's_outermost_atoms_Å": -0.34, "nearest_neighbours_Å": {"Ru": [2.7, 2.7, 2.78, 2.79, 2.81, 2.81, 2.91, 2.92, 2.93]}, "bader_charge_e": 1.38, "largest_move_of_a_film_atom_Å": 0.07, "it_and_its_neighbours_Å": "Zr 0.00 0.00 -0.34; Ru -2.44 1.11 0.01; Ru -2.14 -1.61 0.01; Ru 2.25 -1.15 -1.50; Ru 1.96 1.60 -1.51; Ru 0.16 -2.77 -0.75; Ru -0.44 2.74 -0.75; Ru 0.61 0.07 -3.19; Ru -1.70 1.17 -2.40; Ru -1.41 -1.51 -2.41"}}, {"site_under_the_outermost_atoms_Å": 2.3, "the_guest_lies": "in the site", "formation_energy_eV": {"rev-vdW-DF2": -0.82, "RPBE": -0.79, "BEEF-vdW": -0.89, "r²SCAN+rVV10": -0.9, "range": "0.11 eV, 13% of their mean size", "signs": "agree"}, "energy_over_that_at_3.9_Å_eV": {"rev-vdW-DF2": -0.21, "RPBE": -0.2, "BEEF-vdW": -0.22, "r²SCAN+rVV10": -0.25, "range": "0.05 eV, 23% of their mean size", "signs": "agree"}, "in_rev-vdW-DF2": {"move_off_the_site_Å": 0.07, "height_over_the_clean_face's_outermost_atoms_Å": -2.23, "nearest_neighbours_Å": {"Ru": [2.59, 2.59, 2.65, 2.74, 2.74, 2.76, 2.76, 2.78, 2.78, 2.79, 2.81, 2.81]}, "bader_charge_e": 1.44, "largest_move_of_a_film_atom_Å": 0.16, "it_and_its_neighbours_Å": "Zr 0.00 0.00 -2.23; Ru -0.15 1.42 -0.06; Ru 0.16 -1.42 -0.06; Ru 2.23 0.24 -0.83; Ru -1.33 -1.54 -4.07; Ru -1.62 1.22 -4.07; Ru 0.33 -2.74 -2.26; Ru -0.27 2.75 -2.27; Ru 2.10 1.61 -3.08; Ru 2.39 -1.13 -3.08; Ru 0.76 0.08 -4.91; Ru -2.10 -1.64 -1.34; Ru -2.40 1.15 -1.34"}}, {"site_under_the_outermost_atoms_Å": 3.9, "the_guest_lies": "in the site", "formation_energy_eV": {"rev-vdW-DF2": -0.61, "RPBE": -0.59, "BEEF-vdW": -0.68, "r²SCAN+rVV10": -0.66, "range": "0.09 eV, 14% of their mean size", "signs": "agree"}, "in_rev-vdW-DF2": {"move_off_the_site_Å": 0.08, "height_over_the_clean_face's_outermost_atoms_Å": -3.81, "nearest_neighbours_Å": {"Ru": [2.69, 2.75, 2.75, 2.75, 2.75, 2.76, 2.76, 2.76, 2.77, 2.77, 2.77, 2.78]}, "bader_charge_e": 1.43, "largest_move_of_a_film_atom_Å": 0.16, "it_and_its_neighbours_Å": "Zr 0.00 0.00 -3.81; Ru 2.24 0.24 -2.34; Ru -0.20 1.36 -1.42; Ru -1.67 1.19 -5.65; Ru 0.09 -1.37 -1.42; Ru -1.37 -1.52 -5.65; Ru 0.25 -2.74 -3.86; Ru -0.34 2.74 -3.86; Ru -2.13 -1.60 -3.07; Ru -2.42 1.11 -3.07; Ru 2.07 1.61 -4.69; Ru 2.37 -1.13 -4.69; Ru 0.72 0.08 -6.49"}}], "run_times": ["rev-vdW-DF2 single points on a crystal at several volumes in VASP, 2 runs (2 atoms): 289 to 370 s each on 16 vCPUs (AMD EPYC, Intel Xeon).", "RPBE single points on a crystal at several volumes in VASP, 2 runs (2 atoms): 45 to 52 s each on 16 vCPUs (AMD EPYC, Intel Xeon).", "BEEF-vdW single points on a crystal at several volumes in VASP, 2 runs (2 atoms): 356 to 384 s each on 16 vCPUs (AMD EPYC, Intel Xeon).", "r²SCAN+rVV10 single points on a crystal at several volumes in VASP, 2 runs (2 atoms): 132 to 272 s each on 16 vCPUs (AMD EPYC).", "a search with the learned potential PET-MAD, 5 runs (78 atoms): 59 to 106 s each on 16 vCPUs (AMD EPYC).", "rev-vdW-DF2 relaxation of a slab in VASP, with the learned potential PET-MAD choosing the steps, 6 runs (78 atoms): 1,031 to 2,507 s each on 16 vCPUs (AMD EPYC, Intel Xeon).", "rev-vdW-DF2 single point on a slab in VASP, with Bader's charges by critic2, 5 runs (78 atoms): 1,188 to 2,238 s each on 16 vCPUs (AMD EPYC, Intel Xeon).", "RPBE, BEEF-vdW and r²SCAN+rVV10 single points on a slab in VASP, 5 runs (78 atoms): 5,424 to 12,294 s each on 16 vCPUs (AMD EPYC, Intel Xeon).", "rev-vdW-DF2 test for spin in VASP, 5 runs (78 atoms): 2,540 to 14,678 s each on 16 vCPUs (AMD EPYC, Intel Xeon)."]}